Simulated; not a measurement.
{"formula": "BiOI", "space_group": "P4/nmm", "property": "the electronic and static permittivities, Born charges and optical vibrations at Γ", "method": {"name": "the dielectric response, starting from the crystal as relaxed in BLYP", "program": "our DFT code", "run_in": "BLYP", "as_run": ["Our DFT code calculated the response to a field and the vibrations at Γ by perturbation theory in BLYP, for the relaxed crystal."], "by_quantity": ["birefringence: BLYP, of the electrons alone, at long wavelengths; in size", "refractive index: BLYP, of the electrons alone, at long wavelengths"], "in_general": "Perturbation theory gives the electronic permittivity and, except in most magnets, the Born charges. Where it can't take the ground state's functional, another stands in. Harmonic vibrations give the ions' part. Against measurements, r²SCAN's electronic permittivity was typically 5% off (HSE06's 2%), at worst 31% high or 66% low, and the top frequency 3%. Across 120 crystals, r²SCAN's static permittivity was typically 4% off below 20, and 21% above. Our DFT code gives the electrons' response and force constants. A repeat uses VASP. Our own scripts take slopes where runs give only forces or Berry phases, impose symmetry and sum rules, find the modes, and apply Gonze and Lee's formulas."}, "notes": ["Our DFT code calculated the response to a field and the vibrations at Γ by perturbation theory in BLYP, for the relaxed crystal."], "caution": "Some of these results are doubtful; see the notes after them.", "values": {"electronic_permittivity": 4.41, "static_permittivity": null, "refractive_index": 2.1, "birefringence": 0.908, "lowest_optical_vibration_at_Γ_in_cm⁻¹": 7, "highest_vibration_at_Γ_without_the_longitudinal_shift_in_cm⁻¹": 434, "highest_vibration_at_Γ_with_the_longitudinal_shift_in_cm⁻¹": 443}, "structure": {"origin_choice": 2, "cell": {"a": 4.101, "c": 15.252}, "sites": [["Bi", "2c", 0.25, 0.25, 0.0815], ["O", "2a", 0.75, 0.25, 0], ["I", "2c", 0.25, 0.25, 0.791]], "relaxed_in": "BLYP", "starting_structure": "a measured one from the Crystallography Open Database"}, "notes_on_the_results": {"notes": ["Electronic permittivity ε∞, with the ions held: 5.56 in the plane of a and b and 2.10 along c, with a mean of 4.41. Well below the gap and above the vibrations, the mean gives a refractive index of 2.100, and the birefringence is 0.908, with the lower index for a field along c.", "Born charges in e, as means over directions: Bi +4.35 (principal values +1.15, +5.95 and +5.95), O −2.81 (principal values −3.82, −3.82 and −0.78), I −1.54 (principal values −2.13, −2.13 and −0.37).", "The static permittivity is too unsure to count as a result. A polar vibration, at 7 cm⁻¹, is too near zero to tell whether the crystal would distort, since for such a vibration a real frequency under 20 cm⁻¹ can't be told from an imaginary one. As calculated, the static permittivity would be 1423 in the plane of a and b and 2.29 along c, with a mean of 950. The polar vibrations' mean frequency, weighted by what each adds and taken over inverse squares, is only roughly 7 cm⁻¹.", "Optical vibrations at Γ, without the longitudinal shift, in cm⁻¹: 7* (×2), 21 (×2), 56 (×2), 73, 95*, 140, 208* (×2), 323, 363 (×2), 434*. Those marked * are infrared-active. The lowest one's kinetic energy is 61% I and 39% Bi, and the highest one's 94% O. With the field that a long polar wave brings, the highest frequency in any direction is 443 cm⁻¹."], "on_the_method": {"caveats": ["The static permittivity is too unsure to count as a result. A polar vibration, at 7 cm⁻¹, is too near zero to tell whether the crystal would distort, since for such a vibration a real frequency under 20 cm⁻¹ can't be told from an imaginary one.", "Its layers, chains or molecules are all but unbound in this functional, so its volume probably depends on where the relaxation stopped."]}}, "run_times": {"this_calculation": ["Our DFT code, BLYP DFPT Γ-point phonons, permittivity and Born charges with their ground state (6 atoms, 64 k-points, further k-points of its own for the field's response, cell with vacuum): 46 s on 4 vCPUs (AMD EPYC).", "Our DFT code, BLYP DFPT Γ-point phonons with their ground state (6 atoms, 256 k-points, cell with vacuum): 22 s on 16 vCPUs (AMD EPYC).", "Together these used 8.9 vCPU-minutes."]}}